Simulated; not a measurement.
{"formula": "TiMnIrGe", "space_group": "F-43m", "property": "lattice thermal conductivity", "of": {"temperature_K": 600}, "method": {"name": "the phonons' Boltzmann equation with three-phonon, four-phonon and isotope scattering, and wave-like tunnelling between branches, on forces from r²SCAN", "program": "The DFT code, phono3py 4.13 and FourPhonon 1.3, with our own scripts for the force constants", "known_error": "In our test of r²SCAN near 300 K on 44 crystals that are bonded in three dimensions, it lay typically 13% above single crystals' measured values and 50% above polycrystals', and one in ten was off by a factor of 2."}, "notes": ["The crystal is taken as perfectly ordered, and any mixing of its elements on one kind of site, as in a solid solution, would usually lower the conductivity, and greatly if their masses differ widely.", "The conductivity is a mean over directions, for the perfect lattice as it is at 0 K, whether or not that survives to this temperature.", "The force constants were fitted to the forces in 84 randomly displaced supercells, with Born charges found by perturbation theory with r²SCAN.", "The strongest bonds set the cubic forces' share, which says little of a loosely held atom.", "The carriers' medians are weighted by the heat that each mode carries, and that of the free path needn't be the product of the other two. These medians follow whichever modes still carry the heat, so more scattering can raise them.", "Branches are counted from the lowest at each wavevector.", "The phonons' mesh has 3,375 wavevectors, and a listed mode's share of the heat is that of all its equivalent wavevectors together. The modes nearest Γ also stand for the longer waves that the mesh misses, so their shares, and those of the lowest frequencies, depend on the mesh.", "Tunnelling between branches is in the conductivity, and is left out of the shares of the heat and of the medians.", "The grains' walls are taken to scatter every phonon.", "Wavevectors q are in the reciprocal axes of the conventional cell.", "The values leave out spin–orbit coupling.", "The remaining notes are on the crystal's structure and ground state.", "In an intermetallic compound, boride, carbide or silicide of a transition metal, the gap in r²SCAN can be too wide as well as too narrow."], "structure": {"cell": {"a": 5.969}, "sites": [["Ti", "4a", 0, 0, 0], ["Mn", "4c", 0.25, 0.25, 0.25], ["Ir", "4d", 0.75, 0.75, 0.75], ["Ge", "4b", 0.5, 0.5, 0.5]], "relaxed_in": "r²SCAN", "starting_structure": "a calculated one from the Open Quantum Materials Database"}, "values": {"conductivity_W_per_m_K": 6.0, "isotopically_pure_conductivity_W_per_m_K": 6.1, "conductivity_in_100_nm_grains_W_per_m_K": 4.6, "frequency_below_which_heat_is_carried_in_100_nm_grains_cm-1": {"50%": 93, "90%": 238}, "percent_of_heat_by_the_lowest_three_branches_in_100_nm_grains": 80, "lattice_thermal_diffusivity_mm2_per_s": 2.0, "isochoric_heat_capacity_MJ_per_m3_K": 3.04, "heat_carriers": {"median_free_path_nm": 22, "median_speed_km_per_s": 2.8, "median_lifetime_ps": 7.2, "percent_of_heat_capacity_that_carries_half_the_heat": 1.8}, "frequency_below_which_heat_is_carried_cm-1": {"50%": 88, "90%": 223}, "percent_of_heat_by_frequency_cm-1": {"0 to 50": 20, "50 to 100": 43, "100 to 150": 21, "150 to 200": 4, "200 to 250": 5, "250 to 300": 3, "over 300": 3}, "percent_of_heat_by_branch": {"1": 25, "2": 25, "3": 35, "4": 1, "5": 2, "6": 2, "7 to 12": 11}, "modes_that_carry_the_most_heat": [{"branch": 3, "at": "q = (1/5, 1/15, 1/15)", "equivalent_wavevectors": 24, "frequency_cm-1": 70, "speed_km_per_s": 5.2, "lifetime_ps": 11, "percent_of_heat": 3.7}, {"branch": 3, "at": "q = (1/15, 1/15, 1/15)", "equivalent_wavevectors": 8, "frequency_cm-1": 38, "speed_km_per_s": 5.7, "lifetime_ps": 20, "percent_of_heat": 3.6}, {"branch": 3, "at": "q = (1/5, 1/5, 1/15)", "equivalent_wavevectors": 24, "frequency_cm-1": 89, "speed_km_per_s": 4.7, "lifetime_ps": 12, "percent_of_heat": 2.8}, {"branch": 3, "at": "q = (2/15, 0, 0)", "equivalent_wavevectors": 6, "frequency_cm-1": 43, "speed_km_per_s": 5.6, "lifetime_ps": 21, "percent_of_heat": 2.7}, {"branch": 3, "at": "q = (4/15, 2/15, 0)", "equivalent_wavevectors": 24, "frequency_cm-1": 91, "speed_km_per_s": 4.7, "lifetime_ps": 11, "percent_of_heat": 2.7}, {"branch": 3, "at": "q = (2/15, 2/15, 0)", "equivalent_wavevectors": 12, "frequency_cm-1": 60, "speed_km_per_s": 5.4, "lifetime_ps": 13, "percent_of_heat": 2.5}, {"branch": 2, "at": "q = (1/15, 1/15, 1/15)", "equivalent_wavevectors": 8, "frequency_cm-1": 20, "speed_km_per_s": 3.1, "lifetime_ps": 44, "percent_of_heat": 2.5}, {"branch": 1, "at": "q = (1/15, 1/15, 1/15)", "equivalent_wavevectors": 8, "frequency_cm-1": 20, "speed_km_per_s": 3.1, "lifetime_ps": 44, "percent_of_heat": 2.5}], "heat_capacity_weighted_anharmonic_linewidth_percent_of_frequency": 1.1, "cubic_forces_at_classical_thermal_displacements_percent_of_harmonic": 17, "four_phonon_percent_of_heat_carrying_phonons_scattering": 7, "tunnelling_percent_of_conductivity": 2}, "ground_state": {"method": "r²SCAN", "program": "dft", "energy_above_hull_meV_per_atom": 134, "magnetic_order": "none"}, "notes_on_the_results": {"notes": ["The conductivity would be 9% higher without four-phonon scattering, and 1% lower in the relaxation-time approximation.", "Our own correction for the longest sound waves, which phono3py's mesh samples poorly, gives 7% of the conductivity.", "By the fitted force constants, the lowest optical mode at Γ is 197 cm⁻¹, with 67% of its kinetic energy on Ge and 32% on Ir; and the lowest mode of the waves that double the cell, at L, is 108 cm⁻¹, moving the atoms mostly across the wavevector, with 79% of its kinetic energy on Ir and 13% on Ge. A mode can be low because its atoms are heavy, so these shares needn't show which atom is held most loosely.", "A separate calculation of its harmonic spectrum, by frozen waves, found no imaginary mode at its own wavevectors."]}, "run_times": {"this_property": ["Drawing of randomly displaced supercells: 1 s on 4 vCPUs (AMD EPYC).", "r²SCAN single point, 84 runs: from 12 s (16 atoms, 3×3×3 k-mesh) to 39 s (32 atoms, 16 k-points) on 4 vCPUs (AMD EPYC), summing to 34 min.", "r²SCAN single point, 4 runs (32 atoms): from 16 s (36 k-points) to 19 s (32 k-points) on 16 vCPUs (AMD EPYC), summing to 68 s.", "r²SCAN DFPT permittivity and Born charges with their ground state (4 atoms, 432 k-points, further k-points of its own for the field's response): 19 s on 4 vCPUs (AMD EPYC).", "phono3py and FourPhonon, phonon Boltzmann transport with three-phonon scattering and randomly sampled four-phonon processes, after a fit of force constants to given forces (4 atoms, 3,375 three-phonon q-points): 1.9 min on 16 vCPUs (AMD EPYC).", "Together these used 3.1 vCPU-hours."]}}